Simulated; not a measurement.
{"formula": "C12H10CuN6S2", "space_group": "C2/c", "property": "Bader charges", "method": {"name": "r²SCAN+rVV10, with Bader's analysis of the density", "program": "our DFT code", "known_error": "In our tests on over 100 crystals, our DFT code's and VASP's mean charges of an element differed by 0.01 e in the median, and by about 0.3 e at most, in perchlorates, where our DFT code's match a calculation with all the electrons."}, "notes": ["Sites are numbered by element in the order of the structure's list, and are given only where an element's atoms differ by 0.05 e or more.", "A Bader charge is not an oxidation state: in a salt it's usually smaller, and in an alloy it also counts how the atoms share the space.", "Our own script averages the atoms' charges, and gives any maximum of the density on a bond between two like atoms of a non-metal or metalloid to those atoms.", "The remaining notes are on the crystal's structure and ground state.", "Without a U, the gap in r²SCAN+rVV10 of a compound with moments on an open d shell can be several times too narrow.", "r²SCAN+rVV10 can choose the wrong magnetic order, or give one to a crystal that really has none."], "caution": "The crystal's structure or ground state is in some doubt; see the notes after the results.", "structure": {"cell": {"a": 8.641, "b": 14.848, "c": 10.34, "beta": 89.66}, "sites": [["Cu", "4e", 0, 0.1042, 0.25], ["C", "8f", 0.0755, 0.2876, 0.2815], ["C", "8f", 0.1247, 0.2346, 0.6312], ["C", "8f", 0.152, 0.3614, 0.3407], ["C", "8f", 0.1609, 0.0434, 0.9077], ["C", "8f", 0.1928, 0.1512, 0.6228], ["C", "8f", 0.2143, 0.3071, 0.6713], ["N", "8f", 0.083, 0.4416, 0.3647], ["N", "8f", 0.1225, 0.015, 0.3381], ["N", "8f", 0.1419, 0.2048, 0.2877], ["H", "8f", 0.0327, 0.4478, 0.1391], ["H", "8f", 0.0062, 0.2447, 0.6012], ["H", "8f", 0.145, 0.4932, 0.402], ["H", "8f", 0.1298, 0.0943, 0.584], ["H", "8f", 0.1722, 0.3757, 0.67], ["S", "8f", 0.2176, 0.1223, 0.0046]], "relaxed_in": "r²SCAN+rVV10", "starting_structure": "a measured one from the Crystallography Open Database"}, "values": {"mean_charges_e": {"Cu": 1.16, "C": 0.35, "N": -1.34, "H": 0.23, "S": 0.19}, "charges_of_unlike_sites_e": {"C1": 0.51, "C2": 0.0, "C3": 0.54, "C4": 0.51, "C5": -0.01, "C6": 0.53, "N1": -1.29, "N2": -1.43, "N3": -1.31, "H1": 0.45, "H2": 0.09, "H3": 0.46, "H4": 0.09, "H5": 0.09}, "mean_basin_volumes_Å3": {"Cu": 11.0, "C": 9.6, "N": 15.3, "H": 5.1, "S": 30.0}}, "ground_state": {"method": "r²SCAN+rVV10", "program": "our DFT code", "energy_above_hull_meV_per_atom": 204, "magnetic_order": "antiferromagnetic", "kind_of_order_is_decided_in_this_method": false}, "notes_on_the_results": {"notes": ["The remaining notes are on the crystal's structure and ground state.", "Its volume ends 6% smaller than in the measured structure from which it began. The calculation leaves out thermal and zero-point expansion.", "The magnetic order is undecided, since the lowest states are too close to rank with confidence."]}, "run_times": {"this_property": ["Our DFT code, r²SCAN+rVV10 single point with Bader charges (62 atoms, 63 k-points, spin-polarised): 3.1 min on 16 vCPUs (Intel Xeon)."]}}